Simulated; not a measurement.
{"material": "RhAs on GaAs(001)", "family": "metallic compounds on III–V and II–VI semiconductors", "design": {"semiconductor": "GaAs", "face": "(001)", "contact": "RhAs"}, "name": "RhAs on GaAs(001)", "semiconductor": "GaAs", "semiconductor_face": "(001)", "contact": "RhAs", "contact_structure": "relaxed from COD 9017395", "contact_space_group": "Pnma", "spin": "none, so any magnetic order is left out", "terminating_element": null, "segregated_element": null, "method": "Periodic cells of alternating semiconductor and contact, each with two interfaces and its own orientation of the contact, which takes the strain. The learned potential PET-MAD chose each cell's endings and arrangement. Our DFT code then relaxed all but the semiconductor's middle in r²SCAN (PAW, 480 eV). A barrier joins r²SCAN's Fermi level to the bulk's HSE06 band edges through the electrostatic potential in that middle, with spin–orbit coupling in the valence edge. It and the interface energy are means of the cell's two interfaces. The interface energy is against the bulk semiconductor and the strained contact, whose strain energy is the learned potential's, at the chemical potentials given, which are in the middle of any range that is left free, and against the pure element for any added atoms. That with no reservoir has each cell at the potentials that favour it least, of those that the two crystals allow. A relaxation has settled once its forces are under 0.12 eV/Å and the next step promises under 0.03 eV, or once they are under 0.35 eV/Å and two steps have gained under 0.03 eV.", "check_against_measurements": {"summary": "This method failed its comparison with measurements on such contacts. Against 47 published barriers of cleanly laid contacts on III–V crystals, nearly all pure metals and two on an antimony-covered face, it was 0.30 eV off (root mean square), and 0.19 eV too low on average. The difference between two contacts on one crystal was 0.22 eV off, which is worse than the 0.17 eV of predicting none, though the difference between two semiconductors under one metal did beat that. These compounds, the ordered alloys and interface energies are unchecked. So these values are this method's, and aren't known to be a real contact's.", "properties": {}}, "notes": ["arsenic's chemical potential is against its layers as r²SCAN relaxed them, which lie much further apart than in grey arsenic", "every interface is clean and at 0 K; the search lets the outer 3 to 4 Å of each crystal mix, which for a reactive metal can take up most or all of the contact, as that may be only 11 Å thick", "the search is short and can miss the lowest arrangement, and the barriers have no image lowering or band bending", "the k-mesh is shifted to leave out the zone's centre, so states at a band's very edge aren't sampled; a negative barrier means that the Fermi level lies in the band, and its size is rough", "VASP supplied the band edges' small steps from the k-mesh to the true extrema, and the spin–orbit shift"], "electron_barrier_eV": 0.78, "hole_barrier_eV": 0.45, "hse06_band_gap_eV": 1.23, "interface_energy_J_per_m2": 0.87, "interface_energy_with_no_reservoir_J_per_m2": 1.2, "values_are": "means over the cells", "cells_without_a_result": 0, "barrier_standard_error_eV": 0.07, "barrier_standard_error_is": "from the 0.14 eV by which such a contact's cells usually scatter", "chemical_potentials_against_the_elements_eV": {"Ga": -0.45, "As": -0.45, "Rh": -0.59}, "cells": [{"contact_face": "(001)", "contact_strains_percent": [4.7, -0.1], "area_angstrom2": 64.3, "formula": "As61Ga31Rh36", "electron_barrier_eV": 0.78, "hole_barrier_eV": 0.44, "interface_energy_J_per_m2": 0.91, "rough_electron_barriers_at_the_semiconductors_upper_and_lower_faces_from_the_field_in_its_middle_eV": [0.71, 0.85], "k_mesh": [6, 2, 1], "largest_force_eV_per_angstrom": 0.042, "relaxation_settled": true, "thickest_mixed_layer_angstrom": 0.0, "contact_atoms": 69, "contact_atoms_over_3.6_angstrom_from_the_semiconductors": 45, "structure_from_the_learned_potential": {"lattice_angstrom": [[4.01, 4.01, 0.0], [-8.019, 8.019, 0.0], [4.485, -3.468, 37.983]], "species": ["As", "As", "As", "As", "As", "As", "Rh", "Rh", "Rh", "Rh", "Rh", "Rh", "Ga", "As", "Ga", "Ga", "Ga", "As", "As", "As", "As", "Ga", "Ga", "Ga", "Ga", "As", "As", "As", "As", "Ga", "Ga", "Ga", "Ga", "As", "As", "As", "As", "Ga", "Ga", "Ga", "Ga", "As", "As", "As", "As", "Ga", "Ga", "Ga", "Ga", "As", "As", "As", "As", "Ga", "Ga", "Ga", "Ga", "As", "As", "As", "As", "Ga", "Ga", "Ga", "Ga", "As", "As", "As", "As", "Ga", "Ga", "Ga", "As", "As", "Rh", "Rh", "Rh", "Rh", "Rh", "Rh", "As", "As", "As", "As", "As", "As", "Rh", "Rh", "Rh", "Rh", "Rh", "Rh", "As", "As", "As", "As", "As", "As", "Rh", "Rh", "Rh", "Rh", "Rh", "Rh", "As", "As", "As", "As", "As", "As", "Rh", "Rh", "Rh", "Rh", "Rh", "Rh", "As", "As", "As", "As", "As", "As", "Rh", "Rh", "Rh", "Rh", "Rh", "Rh"], "cartesian_positions_angstrom": [[-0.74, 4.639, -13.6], [-6.021, 10.068, -13.553], [-3.376, 7.342, -13.438], [2.304, 4.97, -12.562], [-3.152, 10.324, -12.316], [-0.432, 7.551, -12.298], [-7.288, 8.763, -12.05], [-2.007, 3.376, -12.004], [-4.528, 6.028, -11.746], [0.196, 5.139, -11.383], [2.428, 2.94, -11.271], [-2.629, 8.151, -11.19], [-5.126, 8.441, -10.729], [0.067, 2.696, -10.711], [-2.305, 5.619, -10.509], [-2.167, 2.191, -9.596], [-5.628, 5.847, -9.532], [2.076, 3.94, -8.736], [-2.046, 7.7, -8.54], [-5.97, 7.971, -8.44], [-2.099, 4.249, -8.399], [0.064, 4.011, -7.196], [3.965, 4.017, -7.127], [-3.984, 8.005, -7.054], [-0.058, 8.013, -7.03], [0.002, 2.023, -5.712], [0.015, 5.975, -5.676], [-4.029, 6.012, -5.624], [-4.003, 10.034, -5.676], [-6.015, 6.015, -4.253], [2.005, 2.005, -4.253], [2.005, 6.015, -4.253], [-2.005, 6.015, -4.253], [-6.015, 8.019, -2.835], [2.005, 4.01, -2.835], [-2.005, 4.01, -2.835], [-2.005, 8.019, -2.835], [-4.01, 4.01, -1.418], [-4.01, 8.019, -1.418], [4.01, 4.01, -1.418], [0.0, 4.01, -1.418], [-4.01, 6.015, 0.0], [-4.01, 10.024, 0.0], [0.0, 2.005, 0.0], [0.0, 6.015, 0.0], [2.005, 6.015, 1.418], [-2.005, 6.015, 1.418], [-6.015, 6.015, 1.418], [2.005, 2.005, 1.418], [-2.005, 4.01, 2.835], [-2.005, 8.019, 2.835], [-6.015, 8.019, 2.835], [2.005, 4.01, 2.835], [4.01, 4.01, 4.253], [0.0, 4.01, 4.253], [0.0, 8.019, 4.253], [-4.01, 8.019, 4.253], [-0.03, 2.004, 5.718], [0.039, 6.003, 5.675], [-4.016, 6.037, 5.621], [-4.039, 10.009, 5.693], [-2.001, 6.064, 7.014], [-2.0, 9.948, 7.044], [1.966, 2.098, 7.143], [1.996, 5.975, 7.207], [-5.86, 7.95, 8.404], [-2.234, 4.126, 8.418], [-1.617, 8.044, 8.533], [2.076, 3.968, 8.753], [-3.758, 7.629, 9.525], [-0.18, 4.264, 9.621], [-3.598, 4.36, 10.549], [-6.494, 7.213, 10.674], [-0.715, 2.026, 10.724], [-2.156, 8.76, 11.187], [3.092, 3.658, 11.258], [0.878, 5.888, 11.398], [-4.059, 6.629, 11.756], [1.281, 1.278, 12.022], [-1.356, 4.077, 12.032], [-1.555, 6.534, 12.318], [-4.3, 9.212, 12.415], [1.058, 3.756, 12.575], [-5.336, 5.444, 13.481], [-0.056, 0.077, 13.584], [-2.632, 2.81, 13.623], [-0.1, 2.585, 14.332], [-2.763, 5.387, 14.208], [-5.365, 7.915, 14.223], [1.837, 4.669, 14.878], [-0.759, 7.381, 14.791], [-3.467, 10.022, 14.804], [2.046, 2.047, 15.49], [-0.678, 4.8, 15.48], [-3.293, 7.462, 15.457], [-0.911, 1.854, 16.606], [-3.576, 4.555, 16.545], [-6.238, 7.193, 16.548], [3.228, 3.322, 17.202], [0.548, 6.023, 17.204], [-2.116, 8.688, 17.191], [1.238, 1.301, 17.828], [-1.444, 4.0, 17.822], [-4.108, 6.668, 17.826], [1.092, 3.864, 18.455], [-1.568, 6.551, 18.457], [-4.245, 9.214, 18.456], [-0.004, 0.102, 19.55], [-2.662, 2.774, 19.551], [-5.328, 5.454, 19.552], [-0.119, 2.639, 20.171], [-2.768, 5.307, 20.17], [-5.473, 7.99, 20.168], [1.872, 4.654, 20.817], [-0.778, 7.325, 20.805], [-3.481, 10.003, 20.795], [1.986, 2.105, 21.457], [-0.65, 4.76, 21.467], [-3.327, 7.458, 21.388], [-0.926, 1.825, 22.56], [-3.527, 4.502, 22.526], [-6.281, 7.227, 22.512], [3.183, 3.297, 23.208], [0.533, 5.983, 23.207], [-2.118, 8.706, 23.125], [1.167, 1.294, 23.775], [-1.4, 3.897, 23.788], [-4.096, 6.689, 23.645]]}, "structure_relaxed_in_r2scan": {"lattice_angstrom": [[4.01, 4.01, 0.0], [-8.019, 8.019, 0.0], [4.509, -3.359, 37.905]], "species": ["As", "As", "As", "As", "As", "As", "Rh", "Rh", "Rh", "Rh", "Rh", "Rh", "Ga", "As", "Ga", "Ga", "Ga", "As", "As", "As", "As", "Ga", "Ga", "Ga", "Ga", "As", "As", "As", "As", "Ga", "Ga", "Ga", "Ga", "As", "As", "As", "As", "Ga", "Ga", "Ga", "Ga", "As", "As", "As", "As", "Ga", "Ga", "Ga", "Ga", "As", "As", "As", "As", "Ga", "Ga", "Ga", "Ga", "As", "As", "As", "As", "Ga", "Ga", "Ga", "Ga", "As", "As", "As", "As", "Ga", "Ga", "Ga", "As", "As", "Rh", "Rh", "Rh", "Rh", "Rh", "Rh", "As", "As", "As", "As", "As", "As", "Rh", "Rh", "Rh", "Rh", "Rh", "Rh", "As", "As", "As", "As", "As", "As", "Rh", "Rh", "Rh", "Rh", "Rh", "Rh", "As", "As", "As", "As", "As", "As", "Rh", "Rh", "Rh", "Rh", "Rh", "Rh", "As", "As", "As", "As", "As", "As", "Rh", "Rh", "Rh", "Rh", "Rh", "Rh"], "cartesian_positions_angstrom": [[-0.678, 4.602, -13.608], [-5.945, 10.001, -13.567], [-3.335, 7.3, -13.416], [2.332, 4.891, -12.526], [-3.073, 10.312, -12.198], [-0.351, 7.523, -12.227], [-7.249, 8.762, -12.057], [-1.908, 3.312, -11.993], [-4.57, 6.003, -11.745], [0.192, 5.198, -11.403], [2.612, 2.828, -11.291], [-2.593, 8.051, -11.146], [-5.121, 8.363, -10.712], [0.175, 2.642, -10.642], [-2.374, 5.487, -10.534], [-2.082, 2.193, -9.612], [-5.598, 5.79, -9.484], [2.086, 3.915, -8.76], [-2.043, 7.647, -8.516], [-5.959, 7.935, -8.418], [-2.087, 4.234, -8.369], [0.09, 4.026, -7.196], [3.973, 4.02, -7.128], [-3.969, 8.003, -7.033], [-0.065, 8.03, -7.023], [-0.002, 2.03, -5.715], [0.018, 5.99, -5.674], [-4.03, 6.016, -5.612], [-4.009, 10.042, -5.672], [-6.015, 6.015, -4.253], [2.005, 2.005, -4.253], [2.005, 6.015, -4.253], [-2.005, 6.015, -4.253], [-6.015, 8.019, -2.835], [2.005, 4.01, -2.835], [-2.005, 4.01, -2.835], [-2.005, 8.019, -2.835], [-4.01, 4.01, -1.418], [-4.01, 8.019, -1.418], [4.01, 4.01, -1.418], [0.0, 4.01, -1.418], [-4.01, 6.015, 0.0], [-4.01, 10.024, 0.0], [0.0, 2.005, 0.0], [0.0, 6.015, 0.0], [2.005, 6.015, 1.418], [-2.005, 6.015, 1.418], [-6.015, 6.015, 1.418], [2.005, 2.005, 1.418], [-2.005, 4.01, 2.835], [-2.005, 8.019, 2.835], [-6.015, 8.019, 2.835], [2.005, 4.01, 2.835], [4.01, 4.01, 4.253], [0.0, 4.01, 4.253], [0.0, 8.019, 4.253], [-4.01, 8.019, 4.253], [-0.041, 2.006, 5.718], [0.029, 5.996, 5.677], [-4.022, 6.038, 5.614], [-4.05, 10.012, 5.687], [-2.02, 6.07, 7.012], [-2.003, 9.94, 7.03], [1.958, 2.098, 7.14], [1.984, 5.946, 7.218], [-5.829, 7.95, 8.386], [-2.229, 4.114, 8.395], [-1.554, 8.041, 8.51], [2.092, 3.94, 8.772], [-3.707, 7.646, 9.488], [-0.184, 4.217, 9.642], [-3.475, 4.471, 10.593], [-6.458, 7.187, 10.646], [-0.685, 1.962, 10.673], [-2.057, 8.728, 11.125], [3.151, 3.54, 11.264], [0.84, 5.893, 11.422], [-4.105, 6.726, 11.747], [1.281, 1.237, 12.011], [-1.338, 4.033, 12.008], [-1.516, 6.506, 12.261], [-4.272, 9.228, 12.344], [1.106, 3.739, 12.544], [-5.326, 5.435, 13.456], [-0.024, 0.057, 13.597], [-2.619, 2.792, 13.621], [-0.052, 2.596, 14.31], [-2.71, 5.414, 14.154], [-5.33, 7.948, 14.195], [1.886, 4.673, 14.87], [-0.712, 7.402, 14.782], [-3.404, 10.011, 14.786], [2.066, 2.03, 15.458], [-0.651, 4.781, 15.442], [-3.265, 7.451, 15.417], [-0.869, 1.865, 16.582], [-3.537, 4.568, 16.518], [-6.199, 7.203, 16.509], [3.234, 3.303, 17.15], [0.568, 5.983, 17.154], [-2.093, 8.66, 17.145], [1.256, 1.28, 17.807], [-1.441, 3.979, 17.811], [-4.106, 6.66, 17.804], [1.138, 3.874, 18.412], [-1.519, 6.558, 18.403], [-4.198, 9.228, 18.399], [0.014, 0.09, 19.51], [-2.647, 2.763, 19.515], [-5.317, 5.445, 19.506], [-0.074, 2.656, 20.107], [-2.734, 5.335, 20.109], [-5.42, 8.01, 20.099], [1.921, 4.671, 20.763], [-0.73, 7.352, 20.76], [-3.424, 10.026, 20.76], [2.016, 2.104, 21.395], [-0.632, 4.755, 21.404], [-3.295, 7.465, 21.331], [-0.88, 1.847, 22.512], [-3.489, 4.537, 22.463], [-6.235, 7.25, 22.45], [3.181, 3.309, 23.12], [0.567, 5.943, 23.107], [-2.074, 8.699, 23.054], [1.197, 1.27, 23.731], [-1.427, 3.909, 23.732], [-4.092, 6.707, 23.563]]}}, {"contact_face": "(010)", "contact_strains_percent": [-0.1, -6.9], "area_angstrom2": 64.3, "formula": "As56Ga32Rh28", "electron_barrier_eV": 0.72, "hole_barrier_eV": 0.5, "interface_energy_J_per_m2": 0.72, "k_mesh": [4, 4, 1], "largest_force_eV_per_angstrom": 0.118, "relaxation_settled": true, "thickest_mixed_layer_angstrom": 0.0, "contact_atoms": 56, "contact_atoms_over_3.6_angstrom_from_the_semiconductors": 36, "structure_from_the_learned_potential": {"lattice_angstrom": [[8.019, 0.0, 0.0], [0.0, 8.019, 0.0], [-1.958, 2.088, 34.544]], "species": ["As", "As", "As", "As", "Rh", "Rh", "Rh", "Rh", "Rh", "Rh", "As", "As", "As", "As", "Rh", "Rh", "Ga", "Ga", "Ga", "Ga", "As", "As", "As", "As", "Ga", "Ga", "Ga", "Ga", "As", "As", "As", "As", "Ga", "Ga", "Ga", "Ga", "As", "As", "As", "As", "Ga", "Ga", "Ga", "Ga", "As", "As", "As", "As", "Ga", "Ga", "Ga", "Ga", "As", "As", "As", "As", "Ga", "Ga", "Ga", "Ga", "As", "As", "As", "As", "Ga", "Ga", "Ga", "Ga", "As", "As", "As", "As", "Ga", "Ga", "Ga", "Ga", "Rh", "Rh", "As", "As", "As", "As", "Rh", "Rh", "As", "As", "Rh", "Rh", "Rh", "Rh", "As", "As", "As", "As", "Rh", "Rh", "As", "As", "Rh", "Rh", "Rh", "Rh", "Rh", "Rh", "As", "As", "As", "As", "As", "As", "Rh", "Rh", "As", "As", "Rh", "Rh"], "cartesian_positions_angstrom": [[1.424, 1.8, -13.568], [5.433, 5.811, -13.568], [6.161, 2.611, -13.409], [2.152, 6.62, -13.41], [7.802, 5.716, -13.43], [3.792, 1.706, -13.43], [2.266, 4.2, -13.493], [6.276, 0.191, -13.494], [7.923, 1.861, -11.734], [3.913, 5.871, -11.735], [0.561, 4.3, -11.557], [4.571, 0.29, -11.558], [3.682, 3.398, -11.559], [7.692, 7.408, -11.559], [6.109, 4.022, -11.4], [2.1, 0.013, -11.403], [5.865, 6.187, -10.057], [1.855, 2.178, -10.057], [2.144, 5.842, -9.981], [6.154, 1.832, -9.98], [6.026, 4.008, -8.616], [2.016, 8.018, -8.616], [1.995, 3.984, -8.4], [6.005, 7.993, -8.4], [0.039, 8.011, -7.106], [4.049, 4.001, -7.105], [7.975, 4.019, -7.09], [3.966, 0.009, -7.09], [4.007, 6.011, -5.682], [4.014, 2.007, -5.669], [8.024, 6.017, -5.668], [8.017, 2.001, -5.683], [6.015, 2.005, -4.253], [6.015, 6.015, -4.253], [2.005, 2.005, -4.253], [2.005, 6.015, -4.253], [6.015, 4.01, -2.835], [6.015, 0.0, -2.835], [2.005, 4.01, -2.835], [2.005, 0.0, -2.835], [0.0, 0.0, -1.418], [0.0, 4.01, -1.418], [4.01, 0.0, -1.418], [4.01, 4.01, -1.418], [0.0, 2.005, 0.0], [0.0, 6.015, 0.0], [4.01, 2.005, 0.0], [4.01, 6.015, 0.0], [2.005, 6.015, 1.418], [2.005, 2.005, 1.418], [6.015, 6.015, 1.418], [6.015, 2.005, 1.418], [2.005, 0.0, 2.835], [2.005, 4.01, 2.835], [6.015, 0.0, 2.835], [6.015, 4.01, 2.835], [4.01, 4.01, 4.253], [4.01, 0.0, 4.253], [8.019, 4.01, 4.253], [8.019, 0.0, 4.253], [4.012, 6.018, 5.682], [4.005, 2.0, 5.669], [8.012, 6.01, 5.669], [8.019, 2.008, 5.682], [1.992, 6.064, 7.087], [6.002, 2.054, 7.088], [2.01, 1.966, 7.105], [6.02, 5.976, 7.107], [6.032, 0.013, 8.397], [2.023, 4.023, 8.396], [1.99, 8.009, 8.617], [6.0, 4.0, 8.617], [4.173, 7.884, 9.973], [0.163, 3.874, 9.972], [7.821, 0.152, 10.064], [3.811, 4.162, 10.064], [1.98, 7.925, 11.37], [5.99, 3.915, 11.368], [1.69, 5.459, 11.546], [5.699, 1.45, 11.546], [6.602, 6.348, 11.559], [2.592, 2.338, 11.559], [0.126, 2.105, 11.733], [4.136, 6.115, 11.733], [3.379, 7.886, 13.396], [7.389, 3.876, 13.395], [0.279, 6.244, 13.426], [4.288, 2.234, 13.426], [1.792, 3.76, 13.491], [5.802, 7.77, 13.492], [4.188, 4.604, 13.573], [0.179, 0.594, 13.572], [1.9, 5.378, 15.373], [5.91, 1.368, 15.373], [0.26, 2.219, 15.475], [4.27, 6.229, 15.475], [2.672, 2.153, 15.365], [6.682, 6.163, 15.365], [1.836, 7.801, 15.31], [5.846, 3.792, 15.31], [1.869, 3.766, 17.319], [5.878, 7.776, 17.32], [0.305, 6.214, 17.219], [4.315, 2.204, 17.219], [0.209, 0.613, 17.305], [4.219, 4.623, 17.306], [7.466, 3.862, 17.236], [3.456, 7.872, 17.236], [1.914, 5.409, 19.175], [5.924, 1.399, 19.175], [0.278, 2.238, 19.227], [4.288, 6.248, 19.228], [2.701, 2.171, 19.166], [6.71, 6.181, 19.166], [1.852, 7.82, 19.07], [5.861, 3.811, 19.07]]}, "structure_relaxed_in_r2scan": {"lattice_angstrom": [[8.019, 0.0, 0.0], [0.0, 8.019, 0.0], [-1.999, 2.041, 34.623]], "species": ["As", "As", "As", "As", "Rh", "Rh", "Rh", "Rh", "Rh", "Rh", "As", "As", "As", "As", "Rh", "Rh", "Ga", "Ga", "Ga", "Ga", "As", "As", "As", "As", "Ga", "Ga", "Ga", "Ga", "As", "As", "As", "As", "Ga", "Ga", "Ga", "Ga", "As", "As", "As", "As", "Ga", "Ga", "Ga", "Ga", "As", "As", "As", "As", "Ga", "Ga", "Ga", "Ga", "As", "As", "As", "As", "Ga", "Ga", "Ga", "Ga", "As", "As", "As", "As", "Ga", "Ga", "Ga", "Ga", "As", "As", "As", "As", "Ga", "Ga", "Ga", "Ga", "Rh", "Rh", "As", "As", "As", "As", "Rh", "Rh", "As", "As", "Rh", "Rh", "Rh", "Rh", "As", "As", "As", "As", "Rh", "Rh", "As", "As", "Rh", "Rh", "Rh", "Rh", "Rh", "Rh", "As", "As", "As", "As", "As", "As", "Rh", "Rh", "As", "As", "Rh", "Rh"], "cartesian_positions_angstrom": [[1.479, 1.775, -13.551], [5.488, 5.785, -13.551], [6.194, 2.588, -13.5], [2.184, 6.597, -13.501], [7.86, 5.721, -13.558], [3.85, 1.711, -13.558], [2.289, 4.183, -13.518], [6.299, 0.173, -13.518], [7.908, 1.846, -11.759], [3.899, 5.856, -11.759], [0.574, 4.288, -11.618], [4.584, 0.278, -11.618], [3.698, 3.37, -11.558], [7.708, 7.38, -11.558], [6.107, 4.041, -11.591], [2.098, 0.032, -11.593], [5.799, 6.14, -10.054], [1.789, 2.13, -10.054], [2.187, 5.865, -9.972], [6.197, 1.855, -9.972], [6.029, 3.998, -8.608], [2.02, 8.008, -8.608], [1.977, 3.968, -8.421], [5.987, 7.978, -8.422], [0.029, 8.008, -7.119], [4.039, 3.998, -7.118], [7.968, 4.031, -7.085], [3.959, 0.021, -7.085], [4.004, 6.011, -5.687], [4.016, 2.014, -5.666], [8.026, 6.024, -5.666], [8.013, 2.001, -5.687], [6.015, 2.005, -4.253], [6.015, 6.015, -4.253], [2.005, 2.005, -4.253], [2.005, 6.015, -4.253], [6.015, 4.01, -2.835], [6.015, 0.0, -2.835], [2.005, 4.01, -2.835], [2.005, 0.0, -2.835], [0.0, 0.0, -1.418], [0.0, 4.01, -1.418], [4.01, 0.0, -1.418], [4.01, 4.01, -1.418], [0.0, 2.005, 0.0], [0.0, 6.015, 0.0], [4.01, 2.005, 0.0], [4.01, 6.015, 0.0], [2.005, 6.015, 1.418], [2.005, 2.005, 1.418], [6.015, 6.015, 1.418], [6.015, 2.005, 1.418], [2.005, 0.0, 2.835], [2.005, 4.01, 2.835], [6.015, 0.0, 2.835], [6.015, 4.01, 2.835], [4.01, 4.01, 4.253], [4.01, 0.0, 4.253], [8.019, 4.01, 4.253], [8.019, 0.0, 4.253], [4.014, 6.022, 5.691], [4.0, 1.999, 5.669], [8.007, 6.009, 5.669], [8.02, 2.012, 5.691], [1.982, 6.07, 7.091], [5.992, 2.061, 7.093], [2.015, 1.978, 7.125], [6.025, 5.988, 7.127], [6.052, 0.032, 8.429], [2.043, 4.042, 8.428], [2.012, 8.009, 8.62], [6.021, 3.999, 8.621], [4.157, 7.845, 9.982], [0.147, 3.836, 9.982], [7.885, 0.223, 10.068], [3.875, 4.232, 10.068], [1.963, 7.934, 11.594], [5.974, 3.925, 11.592], [1.715, 5.451, 11.627], [5.725, 1.441, 11.627], [6.642, 6.336, 11.57], [2.632, 2.326, 11.57], [0.148, 2.125, 11.771], [4.158, 6.135, 11.771], [3.412, 7.853, 13.509], [7.422, 3.844, 13.509], [0.283, 6.186, 13.568], [4.293, 2.176, 13.569], [1.818, 3.735, 13.531], [5.828, 7.745, 13.531], [4.224, 4.548, 13.565], [0.215, 0.538, 13.565], [1.924, 5.342, 15.41], [5.934, 1.332, 15.41], [0.267, 2.171, 15.458], [4.277, 6.181, 15.458], [2.686, 2.111, 15.44], [6.696, 6.121, 15.44], [1.848, 7.772, 15.435], [5.857, 3.762, 15.434], [1.865, 3.738, 17.312], [5.874, 7.747, 17.312], [0.293, 6.176, 17.322], [4.302, 2.166, 17.322], [0.214, 0.573, 17.324], [4.223, 4.583, 17.324], [7.466, 3.816, 17.311], [3.456, 7.826, 17.311], [1.918, 5.355, 19.194], [5.928, 1.346, 19.194], [0.267, 2.184, 19.198], [4.277, 6.194, 19.198], [2.697, 2.107, 19.225], [6.706, 6.116, 19.225], [1.858, 7.773, 19.178], [5.867, 3.763, 19.178]]}}, {"contact_face": "(001)", "contact_strains_percent": [-0.1, -5.8], "area_angstrom2": 96.5, "formula": "As88Ga51Rh50", "electron_barrier_eV": 0.84, "hole_barrier_eV": 0.39, "interface_energy_J_per_m2": 0.88, "rough_electron_barriers_at_the_semiconductors_upper_and_lower_faces_from_the_field_in_its_middle_eV": [1.04, 0.63], "k_mesh": [6, 2, 1], "largest_force_eV_per_angstrom": 0.092, "relaxation_settled": true, "thickest_mixed_layer_angstrom": 0.0, "contact_atoms": 95, "contact_atoms_over_3.6_angstrom_from_the_semiconductors": 61, "structure_from_the_learned_potential": {"lattice_angstrom": [[4.01, 4.01, 0.0], [-12.029, 12.029, 0.0], [0.031, 1.648, 37.474]], "species": ["Rh", "Rh", "Rh", "Rh", "Rh", "As", "As", "As", "As", "As", "As", "As", "As", "As", "As", "Rh", "Rh", "Rh", "Rh", "Rh", "Rh", "Rh", "Rh", "Rh", "Rh", "Ga", "Ga", "Ga", "Ga", "Ga", "Ga", "Ga", "Ga", "As", "As", "As", "As", "As", "As", "Ga", "Ga", "Ga", "Ga", "Ga", "Ga", "As", "As", "As", "As", "As", "As", "Ga", "Ga", "Ga", "Ga", "Ga", "Ga", "As", "As", "As", "As", "As", "As", "Ga", "Ga", "Ga", "Ga", "Ga", "Ga", "As", "As", "As", "As", "As", "As", "Ga", "Ga", "Ga", "Ga", "Ga", "Ga", "As", "As", "As", "As", "As", "As", "Ga", "Ga", "Ga", "Ga", "Ga", "Ga", "As", "As", "As", "As", "As", "As", "Ga", "Ga", "Ga", "Ga", "Ga", "Ga", "As", "As", "As", "As", "As", "As", "Ga", "Ga", "Ga", "Ga", "Ga", "Ga", "Ga", "As", "As", "As", "As", "As", "As", "Rh", "Rh", "Rh", "Rh", "Rh", "Rh", "Rh", "Rh", "Rh", "Rh", "As", "As", "As", "As", "As", "As", "As", "As", "As", "As", "Rh", "Rh", "Rh", "Rh", "Rh", "Rh", "Rh", "Rh", "Rh", "Rh", "As", "As", "As", "As", "As", "As", "As", "As", "As", "As", "Rh", "Rh", "Rh", "Rh", "Rh", "Rh", "Rh", "Rh", "Rh", "Rh", "As", "As", "As", "As", "As", "As", "As", "As", "As", "As", "Rh", "Rh", "Rh", "Rh", "Rh"], "cartesian_positions_angstrom": [[-9.063, 10.832, -14.763], [-4.368, 6.027, -14.701], [-1.917, 3.513, -14.625], [0.417, 1.211, -14.584], [-6.803, 8.338, -14.547], [-9.127, 13.228, -13.887], [-1.796, 6.039, -13.921], [-4.33, 8.454, -13.824], [-6.579, 10.885, -13.779], [0.547, 3.655, -13.686], [-6.224, 13.645, -12.998], [-1.502, 8.812, -12.817], [3.379, 3.972, -12.674], [-2.584, 2.724, -12.458], [-3.631, 11.62, -12.399], [-3.135, 5.053, -12.244], [-10.273, 11.973, -12.214], [-8.025, 9.919, -12.12], [-5.296, 7.073, -11.983], [-0.3, 2.174, -11.776], [-0.853, 6.727, -11.829], [-3.613, 9.384, -11.654], [-8.168, 13.851, -11.651], [1.297, 4.533, -11.468], [-5.895, 11.7, -11.48], [-1.146, 4.516, -10.753], [-3.119, 6.998, -10.684], [-5.938, 9.312, -10.629], [-8.376, 11.698, -10.489], [1.722, 1.962, -10.276], [-6.592, 14.165, -9.811], [-6.142, 6.15, -9.755], [-1.522, 1.906, -9.63], [-5.979, 12.047, -8.713], [-2.053, 7.993, -8.629], [1.976, 3.83, -8.54], [-1.949, 3.979, -8.464], [-10.03, 12.166, -8.463], [-6.074, 8.157, -8.44], [-0.038, 7.971, -7.133], [-7.936, 12.006, -7.142], [-4.012, 8.067, -7.105], [-4.082, 12.075, -7.109], [0.024, 3.998, -7.056], [3.977, 3.941, -7.043], [-8.031, 10.043, -5.673], [-8.005, 13.978, -5.662], [-4.019, 6.011, -5.722], [-4.016, 10.058, -5.677], [0.006, 1.976, -5.665], [0.009, 6.004, -5.665], [-6.015, 6.015, -4.253], [-6.015, 10.024, -4.253], [-2.005, 2.005, -4.253], [-2.005, 6.015, -4.253], [-10.024, 10.024, -4.253], [-10.024, 14.034, -4.253], [-6.015, 8.019, -2.835], [-6.015, 12.029, -2.835], [-2.005, 4.01, -2.835], [-2.005, 8.019, -2.835], [-10.024, 12.029, -2.835], [2.005, 4.01, -2.835], [-4.01, 4.01, -1.418], [-4.01, 8.019, -1.418], [0.0, 0.0, -1.418], [0.0, 4.01, -1.418], [-8.019, 8.019, -1.418], [-8.019, 12.029, -1.418], [-4.01, 6.015, 0.0], [-4.01, 10.024, 0.0], [0.0, 2.005, 0.0], [0.0, 6.015, 0.0], [-8.019, 10.024, 0.0], [-8.019, 14.034, 0.0], [-2.005, 2.005, 1.418], [-2.005, 6.015, 1.418], [-10.024, 10.024, 1.418], [2.005, 2.005, 1.418], [-6.015, 6.015, 1.418], [-6.015, 10.024, 1.418], [-2.005, 4.01, 2.835], [-2.005, 8.019, 2.835], [-10.024, 12.029, 2.835], [2.005, 4.01, 2.835], [-6.015, 8.019, 2.835], [-6.015, 12.029, 2.835], [0.0, 0.0, 4.253], [0.0, 4.01, 4.253], [-8.019, 8.019, 4.253], [-8.019, 12.029, 4.253], [-4.01, 4.01, 4.253], [-4.01, 8.019, 4.253], [0.038, 1.987, 5.645], [-0.006, 6.017, 5.667], [-8.047, 10.022, 5.674], [-8.031, 14.058, 5.666], [-4.047, 6.011, 5.669], [-4.014, 10.018, 5.703], [2.017, 2.052, 7.104], [-10.062, 10.073, 7.094], [2.05, 5.998, 7.037], [-2.052, 5.966, 7.078], [-6.054, 9.921, 7.106], [-6.013, 6.092, 7.176], [-6.138, 12.028, 8.45], [-1.799, 3.974, 8.459], [-1.864, 7.967, 8.497], [-9.925, 12.086, 8.546], [-5.848, 8.034, 8.664], [1.838, 4.05, 8.55], [0.208, 7.258, 9.583], [-4.054, 11.913, 9.637], [-0.04, 0.326, 9.652], [-7.92, 12.025, 10.155], [-0.099, 4.804, 10.149], [-2.727, 7.867, 10.769], [-8.736, 14.31, 11.056], [-4.174, 9.834, 11.02], [-5.432, 6.547, 11.732], [-0.344, 1.791, 11.722], [-7.845, 9.048, 11.842], [-10.427, 11.193, 11.964], [-3.143, 4.03, 11.854], [-0.755, 4.168, 12.513], [-8.071, 11.442, 12.596], [-2.962, 6.35, 12.692], [-5.588, 8.862, 12.756], [-10.188, 13.5, 12.825], [1.594, 5.99, 13.198], [-3.459, 10.804, 13.325], [-1.141, 8.654, 13.31], [-5.744, 13.302, 13.413], [3.667, 3.783, 13.439], [-0.774, 6.268, 13.696], [1.304, 3.676, 13.934], [-5.895, 10.966, 13.985], [-8.136, 13.403, 14.082], [-3.466, 8.428, 14.038], [-1.452, 3.309, 14.942], [-8.631, 10.55, 15.065], [-3.796, 5.647, 15.019], [-6.28, 8.059, 15.055], [0.958, 0.879, 15.12], [-4.666, 12.01, 15.853], [-7.085, 14.496, 15.897], [2.468, 4.869, 15.866], [0.072, 7.153, 15.742], [-2.288, 9.631, 15.858], [-6.71, 10.042, 16.504], [-9.091, 12.469, 16.573], [0.452, 2.862, 16.484], [-1.926, 5.132, 16.551], [-4.3, 7.611, 16.495], [-6.659, 12.475, 17.26], [2.903, 2.871, 17.234], [0.491, 5.261, 17.239], [-1.867, 7.595, 17.183], [-4.276, 10.033, 17.231], [-7.886, 8.835, 18.231], [-10.307, 11.288, 18.283], [-0.698, 1.632, 18.212], [-3.098, 4.033, 18.279], [-5.488, 6.415, 18.225], [-7.86, 11.263, 19.004], [1.728, 1.711, 19.002], [-0.651, 4.038, 19.029], [-3.05, 6.484, 18.984], [-5.46, 8.866, 18.985], [-5.866, 13.278, 19.643], [3.744, 3.702, 19.69], [1.351, 6.044, 19.638], [-1.047, 8.489, 19.684], [-3.447, 10.866, 19.649], [-5.883, 10.839, 20.383], [-8.303, 13.269, 20.403], [1.309, 3.642, 20.471], [-1.098, 6.029, 20.408], [-3.508, 8.421, 20.441], [-8.656, 10.416, 21.422], [0.898, 0.863, 21.474], [-1.496, 3.227, 21.44], [-3.897, 5.591, 21.504], [-6.341, 8.065, 21.457], [-4.758, 11.97, 22.11], [-7.055, 14.47, 22.133], [2.454, 4.844, 22.195], [0.114, 7.124, 22.114], [-2.338, 9.65, 22.163]]}, "structure_relaxed_in_r2scan": {"lattice_angstrom": [[4.01, 4.01, 0.0], [-12.029, 12.029, 0.0], [0.016, 1.69, 37.379]], "species": ["Rh", "Rh", "Rh", "Rh", "Rh", "As", "As", "As", "As", "As", "As", "As", "As", "As", "As", "Rh", "Rh", "Rh", "Rh", "Rh", "Rh", "Rh", "Rh", "Rh", "Rh", "Ga", "Ga", "Ga", "Ga", "Ga", "Ga", "Ga", "Ga", "As", "As", "As", "As", "As", "As", "Ga", "Ga", "Ga", "Ga", "Ga", "Ga", "As", "As", "As", "As", "As", "As", "Ga", "Ga", "Ga", "Ga", "Ga", "Ga", "As", "As", "As", "As", "As", "As", "Ga", "Ga", "Ga", "Ga", "Ga", "Ga", "As", "As", "As", "As", "As", "As", "Ga", "Ga", "Ga", "Ga", "Ga", "Ga", "As", "As", "As", "As", "As", "As", "Ga", "Ga", "Ga", "Ga", "Ga", "Ga", "As", "As", "As", "As", "As", "As", "Ga", "Ga", "Ga", "Ga", "Ga", "Ga", "As", "As", "As", "As", "As", "As", "Ga", "Ga", "Ga", "Ga", "Ga", "Ga", "Ga", "As", "As", "As", "As", "As", "As", "Rh", "Rh", "Rh", "Rh", "Rh", "Rh", "Rh", "Rh", "Rh", "Rh", "As", "As", "As", "As", "As", "As", "As", "As", "As", "As", "Rh", "Rh", "Rh", "Rh", "Rh", "Rh", "Rh", "Rh", "Rh", "Rh", "As", "As", "As", "As", "As", "As", "As", "As", "As", "As", "Rh", "Rh", "Rh", "Rh", "Rh", "Rh", "Rh", "Rh", "Rh", "Rh", "As", "As", "As", "As", "As", "As", "As", "As", "As", "As", "Rh", "Rh", "Rh", "Rh", "Rh"], "cartesian_positions_angstrom": [[-9.046, 10.816, -14.722], [-4.328, 6.005, -14.687], [-1.86, 3.458, -14.58], [0.41, 1.195, -14.527], [-6.752, 8.311, -14.565], [-9.101, 13.202, -13.86], [-1.772, 6.016, -13.896], [-4.282, 8.43, -13.82], [-6.572, 10.854, -13.799], [0.592, 3.638, -13.67], [-6.21, 13.612, -12.974], [-1.501, 8.79, -12.82], [3.406, 3.96, -12.614], [-2.53, 2.749, -12.362], [-3.573, 11.618, -12.387], [-3.112, 5.033, -12.236], [-10.23, 11.946, -12.155], [-8.018, 9.889, -12.114], [-5.271, 7.047, -12.007], [-0.274, 2.181, -11.746], [-0.824, 6.738, -11.806], [-3.636, 9.396, -11.639], [-8.126, 13.84, -11.624], [1.319, 4.538, -11.427], [-5.873, 11.646, -11.505], [-1.118, 4.555, -10.701], [-3.128, 7.003, -10.716], [-5.942, 9.262, -10.642], [-8.276, 11.662, -10.475], [1.778, 1.917, -10.253], [-6.678, 14.283, -9.73], [-6.158, 6.147, -9.772], [-1.544, 1.897, -9.605], [-6.013, 12.131, -8.735], [-2.056, 7.978, -8.638], [1.992, 3.806, -8.526], [-1.953, 3.979, -8.451], [-10.054, 12.228, -8.395], [-6.095, 8.154, -8.437], [-0.044, 7.984, -7.138], [-7.942, 12.024, -7.133], [-4.016, 8.061, -7.113], [-4.112, 12.063, -7.112], [0.025, 4.001, -7.053], [3.975, 3.964, -7.006], [-8.035, 10.039, -5.68], [-8.008, 13.987, -5.647], [-4.022, 6.012, -5.72], [-4.019, 10.055, -5.681], [-0.005, 1.996, -5.646], [0.007, 6.016, -5.668], [-6.015, 6.015, -4.253], [-6.015, 10.024, -4.253], [-2.005, 2.005, -4.253], [-2.005, 6.015, -4.253], [-10.024, 10.024, -4.253], [-10.024, 14.034, -4.253], [-6.015, 8.019, -2.835], [-6.015, 12.029, -2.835], [-2.005, 4.01, -2.835], [-2.005, 8.019, -2.835], [-10.024, 12.029, -2.835], [2.005, 4.01, -2.835], [-4.01, 4.01, -1.418], [-4.01, 8.019, -1.418], [0.0, 0.0, -1.418], [0.0, 4.01, -1.418], [-8.019, 8.019, -1.418], [-8.019, 12.029, -1.418], [-4.01, 6.015, 0.0], [-4.01, 10.024, 0.0], [0.0, 2.005, 0.0], [0.0, 6.015, 0.0], [-8.019, 10.024, 0.0], [-8.019, 14.034, 0.0], [-2.005, 2.005, 1.418], [-2.005, 6.015, 1.418], [-10.024, 10.024, 1.418], [2.005, 2.005, 1.418], [-6.015, 6.015, 1.418], [-6.015, 10.024, 1.418], [-2.005, 4.01, 2.835], [-2.005, 8.019, 2.835], [-10.024, 12.029, 2.835], [2.005, 4.01, 2.835], [-6.015, 8.019, 2.835], [-6.015, 12.029, 2.835], [0.0, 0.0, 4.253], [0.0, 4.01, 4.253], [-8.019, 8.019, 4.253], [-8.019, 12.029, 4.253], [-4.01, 4.01, 4.253], [-4.01, 8.019, 4.253], [0.036, 1.984, 5.646], [-0.011, 6.014, 5.663], [-8.037, 10.023, 5.681], [-8.022, 14.054, 5.657], [-4.042, 6.012, 5.667], [-4.006, 10.024, 5.703], [2.029, 2.035, 7.092], [-10.057, 10.054, 7.095], [2.044, 6.001, 7.036], [-2.05, 5.96, 7.081], [-6.039, 9.929, 7.114], [-6.006, 6.082, 7.175], [-6.133, 12.027, 8.478], [-1.814, 3.968, 8.464], [-1.861, 7.967, 8.496], [-9.936, 12.076, 8.543], [-5.832, 8.029, 8.653], [1.827, 4.025, 8.539], [0.204, 7.2, 9.571], [-4.03, 11.88, 9.64], [-0.062, 0.374, 9.616], [-7.953, 12.098, 10.165], [-0.104, 4.767, 10.162], [-2.748, 7.832, 10.764], [-8.782, 14.356, 11.071], [-4.14, 9.83, 11.041], [-5.382, 6.595, 11.697], [-0.293, 1.833, 11.677], [-7.857, 9.077, 11.817], [-10.406, 11.196, 11.914], [-3.173, 4.011, 11.841], [-0.769, 4.165, 12.559], [-8.036, 11.443, 12.646], [-2.946, 6.323, 12.698], [-5.633, 8.897, 12.752], [-10.196, 13.486, 12.843], [1.592, 5.989, 13.187], [-3.438, 10.78, 13.334], [-1.158, 8.671, 13.289], [-5.73, 13.335, 13.406], [3.634, 3.805, 13.401], [-0.758, 6.294, 13.689], [1.288, 3.672, 13.917], [-5.881, 10.988, 13.951], [-8.117, 13.449, 14.045], [-3.487, 8.399, 14.019], [-1.441, 3.315, 14.945], [-8.61, 10.572, 15.094], [-3.787, 5.661, 15.029], [-6.281, 8.077, 15.023], [0.966, 0.871, 15.107], [-4.68, 12.038, 15.817], [-7.076, 14.494, 15.892], [2.485, 4.871, 15.836], [0.074, 7.174, 15.758], [-2.273, 9.64, 15.842], [-6.672, 10.018, 16.514], [-9.118, 12.495, 16.594], [0.479, 2.842, 16.481], [-1.9, 5.128, 16.551], [-4.315, 7.647, 16.478], [-6.669, 12.469, 17.228], [2.915, 2.882, 17.226], [0.508, 5.256, 17.211], [-1.883, 7.59, 17.151], [-4.256, 10.061, 17.212], [-7.9, 8.827, 18.207], [-10.319, 11.268, 18.262], [-0.71, 1.618, 18.19], [-3.124, 4.013, 18.238], [-5.494, 6.398, 18.188], [-7.88, 11.262, 18.958], [1.721, 1.676, 18.977], [-0.685, 4.013, 18.976], [-3.074, 6.476, 18.935], [-5.467, 8.83, 18.935], [-5.878, 13.262, 19.623], [3.728, 3.682, 19.662], [1.32, 6.017, 19.614], [-1.063, 8.482, 19.662], [-3.463, 10.832, 19.611], [-5.899, 10.825, 20.338], [-8.304, 13.262, 20.358], [1.292, 3.629, 20.415], [-1.111, 6.019, 20.362], [-3.504, 8.412, 20.386], [-8.664, 10.427, 21.374], [0.903, 0.889, 21.417], [-1.489, 3.226, 21.373], [-3.873, 5.598, 21.451], [-6.308, 8.069, 21.37], [-4.724, 11.977, 22.038], [-7.068, 14.489, 22.061], [2.461, 4.834, 22.118], [0.117, 7.138, 22.068], [-2.307, 9.662, 22.09]]}}, {"contact_face": "(001)", "contact_strains_percent": [-0.7, -5.2], "area_angstrom2": 96.5, "formula": "As88Ga55Rh40", "electron_barrier_eV": 0.77, "hole_barrier_eV": 0.46, "interface_energy_J_per_m2": 0.96, "rough_electron_barriers_at_the_semiconductors_upper_and_lower_faces_from_the_field_in_its_middle_eV": [0.89, 0.64], "k_mesh": [4, 4, 1], "largest_force_eV_per_angstrom": 0.049, "relaxation_settled": true, "thickest_mixed_layer_angstrom": 0.0, "contact_atoms": 79, "contact_atoms_over_3.6_angstrom_from_the_semiconductors": 48, "structure_from_the_learned_potential": {"lattice_angstrom": [[4.01, 8.019, 0.0], [-8.019, 8.019, 0.0], [4.991, -0.71, 37.463]], "species": ["As", "As", "As", "As", "As", "As", "As", "As", "As", "As", "Rh", "Rh", "Rh", "Rh", "Rh", "Rh", "Rh", "Rh", "Rh", "Rh", "As", "As", "As", "As", "As", "Ga", "Ga", "As", "Ga", "Ga", "Ga", "Ga", "As", "As", "As", "As", "As", "As", "Ga", "Ga", "Ga", "Ga", "Ga", "Ga", "As", "As", "As", "As", "As", "As", "Ga", "Ga", "Ga", "Ga", "Ga", "Ga", "As", "As", "As", "As", "As", "As", "Ga", "Ga", "Ga", "Ga", "Ga", "Ga", "As", "As", "As", "As", "As", "As", "Ga", "Ga", "Ga", "Ga", "Ga", "Ga", "As", "As", "As", "As", "As", "As", "Ga", "Ga", "Ga", "Ga", "Ga", "Ga", "As", "As", "As", "As", "As", "As", "Ga", "Ga", "Ga", "Ga", "Ga", "Ga", "As", "As", "As", "As", "As", "As", "Ga", "Ga", "Ga", "Ga", "Ga", "Ga", "As", "As", "As", "As", "As", "As", "Ga", "Ga", "Ga", "Ga", "Ga", "Ga", "As", "As", "As", "As", "Ga", "Rh", "Rh", "Rh", "Rh", "Rh", "Rh", "Rh", "Rh", "Rh", "Rh", "As", "As", "As", "As", "As", "As", "As", "As", "As", "As", "Rh", "Rh", "Rh", "Rh", "Rh", "Rh", "Rh", "Rh", "Rh", "Rh", "As", "As", "As", "As", "As", "As", "As", "As", "As", "As", "Rh", "Rh", "Rh", "Rh", "Rh", "Rh", "Rh", "Rh", "Rh", "Rh"], "cartesian_positions_angstrom": [[-2.072, 8.408, -17.756], [1.095, 10.03, -17.743], [-4.498, 13.224, -17.701], [0.356, 3.592, -17.645], [-5.294, 6.828, -17.625], [-1.489, 11.212, -16.636], [-2.236, 4.665, -16.548], [-7.821, 7.927, -16.576], [0.995, 6.361, -16.596], [-4.685, 9.51, -16.45], [1.884, 8.61, -16.061], [-1.341, 6.923, -16.061], [-3.779, 11.76, -15.98], [-4.545, 5.401, -15.887], [1.032, 2.098, -15.81], [-2.455, 9.328, -15.517], [-0.089, 4.505, -15.352], [-4.929, 14.131, -15.342], [0.505, 10.892, -15.326], [-5.771, 7.716, -15.061], [-0.186, 8.575, -14.669], [-3.265, 7.092, -14.609], [-1.208, 2.441, -14.505], [-2.587, 13.345, -14.462], [-5.825, 11.955, -14.444], [-7.328, 8.885, -13.428], [-0.06, 11.989, -13.185], [2.863, 7.301, -13.194], [0.044, 4.263, -12.827], [-3.971, 11.911, -12.748], [-4.602, 7.939, -12.748], [0.563, 8.025, -12.434], [-4.165, 5.877, -11.474], [-3.886, 9.89, -11.41], [0.24, 2.235, -11.406], [0.135, 10.157, -11.369], [-4.231, 13.91, -11.338], [-0.098, 6.069, -11.222], [-1.864, 2.058, -9.995], [-2.105, 14.003, -9.988], [-1.87, 9.959, -9.95], [-2.176, 6.011, -9.947], [-5.879, 10.101, -9.92], [1.906, 5.954, -9.801], [-6.016, 8.02, -8.58], [-2.045, 11.998, -8.551], [2.036, 8.057, -8.545], [-1.989, 4.017, -8.518], [-2.024, 7.994, -8.508], [-5.993, 12.005, -8.403], [-8.004, 8.026, -7.114], [-0.016, 12.019, -7.127], [0.019, 8.029, -7.115], [-4.036, 8.009, -7.102], [-0.016, 4.015, -7.053], [-3.98, 12.022, -7.039], [-0.004, 1.995, -5.669], [0.007, 6.032, -5.673], [-0.008, 10.028, -5.685], [-4.011, 5.999, -5.688], [-4.012, 10.003, -5.664], [-3.999, 14.048, -5.671], [-6.015, 6.015, -4.253], [-6.015, 10.024, -4.253], [2.005, 6.015, -4.253], [-2.005, 2.005, -4.253], [-2.005, 6.015, -4.253], [-2.005, 10.024, -4.253], [-6.015, 8.019, -2.835], [2.005, 4.01, -2.835], [2.005, 8.019, -2.835], [-2.005, 4.01, -2.835], [-2.005, 8.019, -2.835], [-2.005, 12.029, -2.835], [-4.01, 4.01, -1.418], [-4.01, 8.019, -1.418], [-4.01, 12.029, -1.418], [0.0, 0.0, -1.418], [0.0, 4.01, -1.418], [0.0, 8.019, -1.418], [-4.01, 6.015, 0.0], [-4.01, 10.024, 0.0], [-4.01, 14.034, 0.0], [0.0, 2.005, 0.0], [0.0, 6.015, 0.0], [0.0, 10.024, 0.0], [-2.005, 2.005, 1.418], [-2.005, 6.015, 1.418], [-2.005, 10.024, 1.418], [-6.015, 6.015, 1.418], [-6.015, 10.024, 1.418], [2.005, 6.015, 1.418], [-2.005, 4.01, 2.835], [-2.005, 8.019, 2.835], [-2.005, 12.029, 2.835], [-6.015, 8.019, 2.835], [2.005, 4.01, 2.835], [2.005, 8.019, 2.835], [0.0, 0.0, 4.253], [0.0, 4.01, 4.253], [0.0, 8.019, 4.253], [-4.01, 4.01, 4.253], [-4.01, 8.019, 4.253], [-4.01, 12.029, 4.253], [-0.041, 2.003, 5.663], [-0.038, 6.025, 5.722], [0.057, 10.013, 5.667], [-3.996, 6.033, 5.667], [-4.017, 10.01, 5.667], [-3.967, 14.034, 5.654], [-1.954, 9.993, 7.02], [2.048, 5.958, 7.047], [-6.066, 10.05, 7.05], [-5.97, 6.062, 7.097], [2.018, 9.973, 7.182], [-2.077, 6.019, 7.202], [-2.084, 11.996, 8.386], [1.752, 3.987, 8.47], [-5.901, 8.092, 8.532], [2.219, 7.898, 8.548], [-2.262, 3.99, 8.608], [-1.975, 8.135, 8.637], [-4.162, 11.61, 9.542], [0.264, 7.122, 9.8], [-4.074, 8.975, 10.003], [-7.751, 7.978, 10.113], [-0.33, 11.821, 10.051], [-0.892, 4.935, 10.375], [1.948, 9.724, 11.118], [-4.5, 6.354, 11.219], [-3.949, 13.46, 11.315], [1.008, 3.542, 11.363], [-1.545, 8.516, 11.25], [-4.523, 11.057, 12.073], [0.081, 1.355, 12.166], [0.652, 7.781, 12.222], [-1.811, 12.502, 12.255], [-2.191, 6.242, 12.27], [-0.092, 10.424, 12.103], [-3.808, 8.398, 12.422], [-6.538, 7.03, 12.588], [-1.277, 3.653, 12.678], [2.112, 5.314, 12.774], [-2.417, 10.35, 13.116], [-5.826, 9.283, 13.357], [2.87, 7.602, 13.342], [-3.498, 4.436, 13.332], [-0.169, 5.87, 13.422], [0.296, 8.888, 14.388], [-5.093, 11.882, 14.446], [-0.449, 2.307, 14.498], [-2.08, 13.561, 14.453], [-2.815, 7.184, 14.459], [-2.768, 3.033, 15.243], [-5.131, 7.838, 15.209], [0.485, 4.588, 15.275], [-1.988, 9.42, 15.312], [-4.376, 14.278, 15.197], [-3.984, 5.445, 15.856], [-6.355, 10.23, 15.872], [-0.722, 7.041, 15.919], [-3.162, 11.895, 15.972], [2.355, 8.628, 15.892], [-1.634, 4.813, 16.571], [-4.052, 9.611, 16.605], [1.577, 6.374, 16.606], [-0.846, 11.204, 16.566], [-7.267, 7.983, 16.531], [1.674, 10.092, 17.674], [-4.678, 6.897, 17.644], [0.92, 3.665, 17.655], [-1.482, 8.5, 17.674], [-3.9, 13.303, 17.702], [0.019, 1.406, 18.302], [-2.35, 6.232, 18.388], [-4.759, 11.03, 18.411], [0.832, 7.802, 18.41], [-1.532, 12.626, 18.363], [-1.159, 3.838, 19.004], [-3.531, 8.644, 19.043], [2.025, 5.392, 19.05], [-0.372, 10.197, 19.109], [-6.75, 7.029, 18.99]]}, "structure_relaxed_in_r2scan": {"lattice_angstrom": [[4.01, 8.019, 0.0], [-8.019, 8.019, 0.0], [5.0, -0.666, 37.455]], "species": ["As", "As", "As", "As", "As", "As", "As", "As", "As", "As", "Rh", "Rh", "Rh", "Rh", "Rh", "Rh", "Rh", "Rh", "Rh", "Rh", "As", "As", "As", "As", "As", "Ga", "Ga", "As", "Ga", "Ga", "Ga", "Ga", "As", "As", "As", "As", "As", "As", "Ga", "Ga", "Ga", "Ga", "Ga", "Ga", "As", "As", "As", "As", "As", "As", "Ga", "Ga", "Ga", "Ga", "Ga", "Ga", "As", "As", "As", "As", "As", "As", "Ga", "Ga", "Ga", "Ga", "Ga", "Ga", "As", "As", "As", "As", "As", "As", "Ga", "Ga", "Ga", "Ga", "Ga", "Ga", "As", "As", "As", "As", "As", "As", "Ga", "Ga", "Ga", "Ga", "Ga", "Ga", "As", "As", "As", "As", "As", "As", "Ga", "Ga", "Ga", "Ga", "Ga", "Ga", "As", "As", "As", "As", "As", "As", "Ga", "Ga", "Ga", "Ga", "Ga", "Ga", "As", "As", "As", "As", "As", "As", "Ga", "Ga", "Ga", "Ga", "Ga", "Ga", "As", "As", "As", "As", "Ga", "Rh", "Rh", "Rh", "Rh", "Rh", "Rh", "Rh", "Rh", "Rh", "Rh", "As", "As", "As", "As", "As", "As", "As", "As", "As", "As", "Rh", "Rh", "Rh", "Rh", "Rh", "Rh", "Rh", "Rh", "Rh", "Rh", "As", "As", "As", "As", "As", "As", "As", "As", "As", "As", "Rh", "Rh", "Rh", "Rh", "Rh", "Rh", "Rh", "Rh", "Rh", "Rh"], "cartesian_positions_angstrom": [[-2.108, 8.412, -17.756], [1.081, 10.014, -17.739], [-4.541, 13.246, -17.717], [0.325, 3.585, -17.636], [-5.31, 6.815, -17.596], [-1.512, 11.226, -16.636], [-2.26, 4.648, -16.516], [-7.83, 7.933, -16.552], [0.972, 6.363, -16.538], [-4.689, 9.499, -16.454], [1.881, 8.609, -16.045], [-1.367, 6.908, -16.082], [-3.808, 11.748, -16.047], [-4.543, 5.379, -15.842], [1.063, 2.078, -15.789], [-2.482, 9.33, -15.53], [-0.111, 4.45, -15.352], [-4.906, 14.125, -15.32], [0.476, 10.862, -15.344], [-5.767, 7.684, -15.114], [-0.188, 8.538, -14.668], [-3.24, 7.077, -14.548], [-1.249, 2.419, -14.438], [-2.642, 13.252, -14.456], [-5.789, 11.948, -14.419], [-7.243, 8.896, -13.414], [-0.054, 11.973, -13.19], [2.918, 7.325, -13.174], [0.037, 4.307, -12.834], [-4.053, 11.927, -12.64], [-4.653, 7.946, -12.737], [0.606, 8.043, -12.439], [-4.167, 5.877, -11.466], [-3.893, 9.876, -11.374], [0.262, 2.265, -11.403], [0.137, 10.164, -11.354], [-4.226, 13.935, -11.283], [-0.092, 6.106, -11.215], [-1.838, 2.071, -10.005], [-2.089, 14.002, -9.966], [-1.874, 9.965, -9.938], [-2.175, 6.026, -9.949], [-5.876, 10.104, -9.893], [1.894, 5.968, -9.776], [-6.01, 8.022, -8.56], [-2.043, 11.997, -8.536], [2.03, 8.077, -8.537], [-1.985, 4.027, -8.521], [-2.023, 8.001, -8.5], [-5.997, 12.014, -8.384], [-8.005, 8.027, -7.111], [-0.008, 12.019, -7.126], [0.017, 8.032, -7.11], [-4.033, 8.017, -7.093], [-0.02, 4.017, -7.046], [-3.98, 12.029, -7.031], [-0.006, 1.996, -5.666], [0.008, 6.036, -5.669], [-0.009, 10.03, -5.683], [-4.01, 6.003, -5.687], [-4.012, 10.009, -5.658], [-3.998, 14.054, -5.666], [-6.015, 6.015, -4.253], [-6.015, 10.024, -4.253], [2.005, 6.015, -4.253], [-2.005, 2.005, -4.253], [-2.005, 6.015, -4.253], [-2.005, 10.024, -4.253], [-6.015, 8.019, -2.835], [2.005, 4.01, -2.835], [2.005, 8.019, -2.835], [-2.005, 4.01, -2.835], [-2.005, 8.019, -2.835], [-2.005, 12.029, -2.835], [-4.01, 4.01, -1.418], [-4.01, 8.019, -1.418], [-4.01, 12.029, -1.418], [0.0, 0.0, -1.418], [0.0, 4.01, -1.418], [0.0, 8.019, -1.418], [-4.01, 6.015, 0.0], [-4.01, 10.024, 0.0], [-4.01, 14.034, 0.0], [0.0, 2.005, 0.0], [0.0, 6.015, 0.0], [0.0, 10.024, 0.0], [-2.005, 2.005, 1.418], [-2.005, 6.015, 1.418], [-2.005, 10.024, 1.418], [-6.015, 6.015, 1.418], [-6.015, 10.024, 1.418], [2.005, 6.015, 1.418], [-2.005, 4.01, 2.835], [-2.005, 8.019, 2.835], [-2.005, 12.029, 2.835], [-6.015, 8.019, 2.835], [2.005, 4.01, 2.835], [2.005, 8.019, 2.835], [0.0, 0.0, 4.253], [0.0, 4.01, 4.253], [0.0, 8.019, 4.253], [-4.01, 4.01, 4.253], [-4.01, 8.019, 4.253], [-4.01, 12.029, 4.253], [-0.032, 2.003, 5.654], [-0.049, 6.022, 5.72], [0.063, 10.01, 5.657], [-4.001, 6.032, 5.662], [-4.008, 10.01, 5.659], [-3.974, 14.026, 5.652], [-1.948, 9.978, 7.01], [2.035, 5.944, 7.042], [-6.058, 10.018, 7.047], [-5.978, 6.043, 7.092], [2.029, 9.975, 7.166], [-2.091, 6.018, 7.203], [-2.062, 11.975, 8.378], [1.768, 3.958, 8.476], [-5.919, 8.064, 8.531], [2.242, 7.887, 8.51], [-2.272, 3.978, 8.61], [-1.94, 8.131, 8.626], [-4.138, 11.598, 9.549], [0.325, 7.114, 9.85], [-4.056, 8.95, 9.952], [-7.776, 7.989, 10.12], [-0.324, 11.801, 10.084], [-0.972, 4.99, 10.418], [1.907, 9.747, 11.046], [-4.488, 6.344, 11.188], [-3.954, 13.454, 11.279], [1.01, 3.55, 11.284], [-1.534, 8.508, 11.275], [-4.543, 11.048, 12.11], [0.046, 1.39, 12.16], [0.659, 7.824, 12.227], [-1.803, 12.534, 12.255], [-2.22, 6.234, 12.292], [-0.087, 10.441, 12.196], [-3.824, 8.405, 12.381], [-6.573, 7.064, 12.6], [-1.305, 3.675, 12.687], [2.126, 5.315, 12.755], [-2.421, 10.344, 13.093], [-5.846, 9.306, 13.333], [2.92, 7.587, 13.289], [-3.519, 4.466, 13.355], [-0.156, 5.888, 13.38], [0.325, 8.829, 14.436], [-5.113, 11.885, 14.454], [-0.456, 2.321, 14.492], [-2.085, 13.554, 14.456], [-2.836, 7.244, 14.456], [-2.796, 3.032, 15.257], [-5.153, 7.849, 15.206], [0.486, 4.599, 15.245], [-1.954, 9.444, 15.298], [-4.387, 14.3, 15.191], [-3.983, 5.474, 15.86], [-6.384, 10.239, 15.878], [-0.754, 7.045, 15.937], [-3.181, 11.901, 15.979], [2.381, 8.662, 15.912], [-1.631, 4.818, 16.56], [-4.054, 9.617, 16.581], [1.553, 6.389, 16.582], [-0.856, 11.236, 16.579], [-7.275, 7.99, 16.539], [1.672, 10.11, 17.676], [-4.693, 6.917, 17.654], [0.913, 3.692, 17.647], [-1.498, 8.531, 17.668], [-3.927, 13.334, 17.69], [0.023, 1.428, 18.311], [-2.357, 6.254, 18.404], [-4.751, 11.052, 18.397], [0.817, 7.808, 18.393], [-1.567, 12.64, 18.367], [-1.169, 3.863, 18.957], [-3.543, 8.664, 19.028], [2.018, 5.407, 19.043], [-0.393, 10.216, 19.08], [-6.772, 7.03, 18.977]]}}], "notes_on_the_results": {"notes": ["the search could add or remove atoms at the chemical potentials given, as if from a reservoir, and the interface energy includes what that gained; had the two crystals been their only source, with pure elements left over, the same cells would give 1.20 J/m², or less if those elements reacted in turn", "the calculated gap is 0.2 to 0.4 eV narrower than the measured one"]}, "run_times": ["structure search with the learned potential PET-MAD, 5 runs (114 to 189 atoms): 648 to 1,183 s each on 16 vCPUs (AMD EPYC, Intel Xeon).", "r²SCAN relaxation in our DFT code, 2 runs (116 to 128 atoms): 242 to 305 s each on 16 vCPUs (AMD EPYC, Intel Xeon).", "r²SCAN single point in our DFT code (128 atoms): 827 s on 16 vCPUs (Intel Xeon).", "r²SCAN single point in our DFT code (116 atoms): 227 s on 16 vCPUs (Intel Xeon).", "r²SCAN relaxation in our DFT code, 2 runs (183 to 189 atoms): 357 to 368 s each on 60 vCPUs (AMD EPYC).", "r²SCAN single point in our DFT code, 2 runs (183 to 189 atoms): 385 to 480 s each on 60 vCPUs (Intel Xeon)."]}